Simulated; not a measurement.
{"formula": "NaMnAs", "space_group": "P4/nmm", "property": "relaxed structure and formation energy", "method": {"name": "r²SCAN", "program": "dft", "known_error": "On compounds other than oxides and halides in our tests, it missed measured formation enthalpies by 0.06 eV per atom and volumes by 1.6% on average. Its competing phases and elements may have used any of our builds. Put on one zero, their energies agreed within 0.13 meV per atom in nine of ten, but about one magnetic run in fifty ended in another state."}, "notes": ["A learned potential took the relaxation's first steps, and DFT finished it. No distortion of lower symmetry was looked for, except any that an order of spins or orbitals brings, so the crystal may be unstable against one.", "The hull is built from a list of measured and predicted phases of these elements, in the same method. Most of those were relaxed by a learned potential and then loosely by DFT, which in a few left the potential's cell as it was.", "In our tests the cohesive energies of 22 transition metals missed by 0.4 eV per atom on average, and a compound carries its elements' errors in proportion.", "The formation energy is relative to bcc Na, antiferromagnetic δ-Mn (lower in r²SCAN than its usual form) and black As (not its usual form).", "Our list of phases has no other structure of this formula, so none was compared.", "r²SCAN can choose the wrong magnetic order, or give one to a crystal that really has none."], "caution": "Some of these results are doubtful; see the notes after them.", "structure": {"origin_choice": 2, "cell": {"a": 4.178, "c": 7.042}, "sites": [["Na", "2c", 0.25, 0.25, 0.3561], ["Mn", "2a", 0.75, 0.25, 0], ["As", "2c", 0.25, 0.25, 0.7877]], "relaxed_in": "r²SCAN", "before_relaxation": {"source": "a measured one from the Crystallography Open Database", "space_group": "P4/nmm", "origin_choice": 2, "cell": {"a": 4.206, "c": 7.077}, "sites": [["Na", "2c", 0.25, 0.25, 0.36], ["Mn", "2a", 0.75, 0.25, 0], ["As", "2c", 0.25, 0.25, 0.787]]}}, "values": {"formation_energy_eV_per_atom": -0.683, "energy_above_hull_meV_per_atom": 0, "cohesive_energy_eV_per_atom": 3.07, "band_gap_eV": 0.97, "gap_is_direct": false, "least_direct_gap_eV": 1.31, "density_g_per_cm3": 4.13, "volume_Å3_per_atom": 20.49, "magnetic_order": "antiferromagnetic", "kind_of_order_is_decided_in_this_method": true, "net_moment_μB_per_formula_unit": 0.0, "dimensions_of_bonding": 3, "is_polar": false, "nearest_neighbours_Å": {"Mn–As": 2.57, "Na–As": 3.04}, "neighbours": {"Na": "5 As (1 at 3.04 and 4 at 3.12 Å) and 4 Mn at 3.26 Å", "Mn": "4 As at 2.57 Å, 4 Mn at 2.95 Å and 4 Na at 3.26 Å [MnAs₄ tetrahedron]", "As": "4 Mn at 2.57 Å and 5 Na (1 at 3.04 and 4 at 3.12 Å)"}, "shortest_distances_of_other_pairs_Å": {"Na–Na": 3.58}, "lowest_mixture_of_other_formulas": [{"formula": "NaMn2As2", "space_group": "I4/mmm", "share_of_atoms": 0.667, "formation_energy_eV_per_atom": -0.544, "structure_is_from": "Alexandria"}, {"formula": "Na3As", "space_group": "P6_3/mmc", "share_of_atoms": 0.267, "formation_energy_eV_per_atom": -0.551, "structure_is_from": "the Materials Project"}, {"formula": "Mn", "share_of_atoms": 0.067}], "energy_above_that_mixture_meV_per_atom": -173}, "measured": ["Measured at an unlisted temperature: a = 4.206 Å and c = 7.077 Å (Achenbach and Schuster, Zeitschrift für anorganische und allgemeine Chemie 475, 9, 1981; COD 1534140). The relaxed volume is 1.8% smaller. In the measured cell, the relaxed fractional coordinates put every atom within 0.03 Å of its measured place.", "The measured magnetic order is antiferromagnetic, k = (0, 0, 0), by neutron diffraction, on a powder (quoted by Volný et al., arXiv:2109.03348, 2021).", "The measured ordered moment of its Mn atoms is 4.01 μB, at 14 K, by neutron diffraction (quoted by Beleanu et al., arXiv:1307.6404, 2013).", "The measured direction of the moments is along c, at 4.2 K, by antiferromagnetic resonance, on a single crystal (Dzian et al., arXiv:2603.25878, 2026).", "A real order can be non-collinear, or repeat over a longer distance than any of the few arrangements that are calculated.", "An ordered moment that is measured by neutrons includes the orbital part, and in an antiferromagnet is lowered by zero-point fluctuations of the spins, while a calculated one is the spin within a sphere.", "Measured: density 4.09 g/cm³ (Cu2Sb type, measured density).", "Measured: volume 20.87 Å³/atom (diffraction)."], "notes_on_the_results": {"notes": ["Through its 5 As, Na shares edges with 8 Na and 4 Mn, and corners with 4 Na (Na–As–Na 142°) and 12 Mn. Through its 4 As, Mn shares edges with 4 Na and 4 Mn, and corners with 12 Na and 4 Mn (Mn–As–Mn 109°).", "The relaxed crystal is itself among the listed phases, one from the Materials Project, and the Materials Project or the COD lists a sample in its space group.", "The band gap is indirect, from Γ to M. The least direct gap lies at Γ.", "Without a U, the gap in r²SCAN of a compound with moments on an open d shell can be several times too narrow."]}, "run_times": {"relaxation_and_ground_state": ["r²SCAN single point, 10 runs (spin-polarised): from 7 s (6 atoms, 96 k-points) to 16 s (6 atoms, 640 k-points) on 4 vCPUs (AMD EPYC), summing to 2.1 min.", "r²SCAN single point, 4 runs (12 atoms, spin-polarised, light settings): from 7 s (200 k-points) to 9 s (192 k-points) on 16 vCPUs (AMD EPYC), summing to 31 s.", "r²SCAN relaxation, 2 runs (6 atoms, spin-polarised): 8 s (294 k-points, 4 steps) and 11 s (384 k-points, 7 steps) on 16 vCPUs (AMD EPYC).", "r²SCAN relaxation, 2 runs (6 atoms, spin-polarised): 11 s (150 k-points, 2 steps) and 15 s (64 k-points, 6 steps) on 4 vCPUs (AMD EPYC).", "r²SCAN single point with band energies, 2 runs (6 atoms, 294 k-points, spin-polarised): 16 s (bands at 23 k-points) and 28 s (bands at 124 k-points) on 4 vCPUs (AMD EPYC).", "Together these used 26 vCPU-minutes."]}}